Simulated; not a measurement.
{"material": "P6₃mc BeO(10-10) on Fm-3m Rh(100)", "what": "A dielectric film's permittivity, and the inverse capacitance of its ideal interface, calculated in r²SCAN+rVV10", "check_against_measurements": "The interface capacitance from this method failed its check against measurements, so it is only an ideal, abrupt interface's and shouldn't be taken for a real device's. On six measured capacitors it did worse than guessing, being about 60 m²/F too low for two of amorphous Al₂O₃, for which sapphire stood in, and from 7 too low to 9 too high for the others. The permittivities were far better than guessing, but also missed the bars that were set beforehand: the static one through a few crystals with soft modes, and the electronic one narrowly.", "cell": {"method": "Both lattices are from r²SCAN+rVV10 in VASP, and the electrode is strained to fit the film. This is the pair's smallest fit, whose faces needn't be those that would grow. The learned potential PET-MAD, with D3's dispersion, relaxed 32 placings and chose the endings and how the two lie. r²SCAN+rVV10 in our DFT code then relaxed the stack to 0.01 eV/Å, within any symmetry that it nearly had, and with the electrode's last 3 Å held where that potential left it. The DFT runs have no spin. It wasn't searched for unstable modes, and nothing tests whether the two would react.", "film": {"bulk_lattice_lengths_A": [2.689, 2.689, 4.366], "atoms": 120, "thickness_between_outer_atoms_A": 21.6, "plane_at_the_interface_before_relaxing": "3 Be and 3 O"}, "electrode": {"bulk_lattice_lengths_A": [3.795, 3.795, 3.795], "atoms": 30, "thickness_between_outer_atoms_A": 9.6, "plane_at_the_interface_before_relaxing": "5 Rh", "strain_in_the_plane": "+0.2% and −2.4%"}, "shortest_distance_across": "2.16 Å, from the electrode's Rh to the film's O"}, "definitions": "The permittivity is along the film's normal. For a film of thickness t, 1/C per area is t/(ε ε₀) plus this one interface's inverse capacitance, and a capacitor's other interface adds its own. t counts from where the film would begin if all its atoms had the density of its middle, and each Å by which that plane is moved into the film adds 11.29/ε m²/F. A negative value only means that the film acts thinner than t. The added oxide thickness is the same quantity in Å of SiO₂. The electrode's imperfect screening is included. A small part of that, the Fermi level's rise within its bands, was worked out from its levels outside the program. Here t counts from 1.26 Å above the electrode's highest atom. Our DFT code's own output counts t from the input's dielectric_boundary, midway between the two sides, and lacks that small part, so it prints another value.", "with_relaxed_ions": {"method": "r²SCAN+rVV10, on 10×2 k-points with 0.15 eV of Gaussian smearing. A charged sheet over the film draws in 3×10¹² electrons per cm², and the values come from a straight line through the potential's change in the film. The ions relax in its field, at 0 K, with the film free along its normal and in shear but clamped in its plane. Constant forces cancel those that the first relaxation left.", "program": "Our DFT code (PAW, 500 eV)", "known_error": "The permittivity was a median of 4% from measurements at room temperature, on 39 crystals, but four of the five measured above 30 came out 18 to 110% too high. The inverse capacitance failed its check, and in trials on about 40 stacks a thicker film, a tighter relaxation or an electrode's finer k-mesh moved it by up to 0.8 m²/F, but for one that then fell into another structure.", "errors_from_the_lines_bend_and_any_leak_alone": {"permittivity": 0.03, "inverse_capacitance_m2_per_F": 0.08}, "static_permittivity": 6.7, "inverse_interface_capacitance_m2_per_F": -1.0, "added_oxide_thickness_A": -0.4}, "with_frozen_ions": {"method": "r²SCAN+rVV10, on 10×2 k-points with 0.15 eV of Gaussian smearing. A charged sheet over the film draws in 3×10¹² electrons per cm², and the values come from a straight line through the potential's change in the film. The ions are frozen.", "program": "Our DFT code (PAW, 500 eV)", "known_error": "The permittivity was 5% too high on average, against 36 measured crystals. This inverse capacitance wasn't compared with measurements. A k-mesh twice as fine moved it by up to 0.3 m²/F on ten electrodes. VASP repeated it within 0.5 on five of the six stacks that had a value in both codes.", "errors_from_the_lines_bend_and_any_leak_alone": {"permittivity": 0.003, "inverse_capacitance_m2_per_F": 0.05}, "electronic_permittivity": 2.95, "inverse_interface_capacitance_m2_per_F": -0.8, "added_oxide_thickness_A": -0.3}, "bulk_crystal": {"method": "The dielectric response of the film's bulk crystal in r²SCAN+rVV10, along the film's normal, at 0 K and in a fixed cell", "program": "our DFT code", "known_error": "Against measurements, the electronic value was 5% too high on average (41 crystals). The static one was a median of 5% off (43), but up to 60% too high where a mode is soft, and over three times too high in rutile.", "pressure_at_this_lattice_GPa": -0.4, "static_permittivity": 6.71, "electronic_permittivity": 2.95}, "structure": {"about": "As relaxed above. The first 120 atoms are the film's.", "cell_in_the_plane_A": [[2.689, 0.0], [0.0, 13.099]], "symbols": "Be O Be O Be O Be O Be O Be O Be O Be O Be O Be O Be O Be O Be O Be O Be O Be O Be O Be O Be O Be O Be O Be O Be O Be O Be O Be O Be O Be O Be O Be O Be O Be O Be O Be O Be O Be O Be O Be O Be O Be O Be O Be O Be O Be O Be O Be O Be O Be O Be O Be O Be O Be O Be O Be O Be O Be O Be O Be O Be O Be O Rh Rh Rh Rh Rh Rh Rh Rh Rh Rh Rh Rh Rh Rh Rh Rh Rh Rh Rh Rh Rh Rh Rh Rh Rh Rh Rh Rh Rh Rh", "positions_A": "1.25 4.20 39.06; 1.25 2.72 39.27; 2.59 2.17 38.65; 2.59 0.51 38.58; 2.59 4.33 36.95; 2.59 2.70 36.97; 1.25 2.17 36.22; 1.25 0.52 36.21; 1.25 4.34 34.65; 1.25 2.70 34.65; 2.59 2.17 33.88; 2.59 0.52 33.88; 2.59 4.35 32.33; 2.59 2.70 32.33; 1.25 2.17 31.56; 1.25 0.52 31.56; 1.25 4.35 30.01; 1.25 2.70 30.00; 2.59 2.17 29.23; 2.59 0.52 29.23; 2.59 4.35 27.68; 2.59 2.70 27.68; 1.25 2.17 26.90; 1.25 0.52 26.90; 1.25 4.35 25.35; 1.25 2.70 25.35; 2.59 2.17 24.57; 2.59 0.52 24.57; 2.59 4.35 23.02; 2.59 2.70 23.02; 1.25 2.16 22.24; 1.25 0.52 22.24; 1.24 4.35 20.68; 1.24 2.70 20.68; -0.10 2.16 19.92; -0.10 0.52 19.91; 2.59 4.38 18.30; -0.10 2.72 18.34; 1.24 2.13 17.65; 1.24 0.54 17.64; 1.25 8.57 39.06; 1.25 7.09 39.27; 2.59 6.54 38.65; 2.59 4.88 38.58; 2.59 8.70 36.95; 2.59 7.07 36.97; 1.25 6.54 36.22; 1.25 4.88 36.21; 1.25 8.71 34.65; 1.25 7.07 34.66; 2.59 6.53 33.89; 2.59 4.88 33.88; 2.59 8.71 32.33; 2.59 7.07 32.33; 1.25 6.53 31.56; 1.25 4.88 31.56; 1.25 8.71 30.01; 1.25 7.07 30.01; 2.59 6.53 29.23; 2.59 4.88 29.23; 2.59 8.71 27.68; 2.59 7.07 27.68; 1.25 6.53 26.91; 1.25 4.88 26.90; 1.25 8.72 25.36; 1.25 7.07 25.36; 2.59 6.53 24.59; 2.59 4.88 24.58; 2.59 8.72 23.04; 2.59 7.07 23.04; 1.25 6.53 22.27; 1.25 4.88 22.25; 1.24 8.72 20.71; 1.24 7.07 20.72; 2.59 6.52 19.97; 2.59 4.88 19.92; 2.59 8.72 18.37; 2.59 7.09 18.42; 1.24 6.54 17.75; 1.24 4.97 17.63; 1.25 12.93 39.06; 1.25 11.45 39.27; 2.59 10.91 38.65; 2.59 9.24 38.58; 2.59 13.06 36.95; 2.59 11.43 36.97; 1.25 10.91 36.22; 1.25 9.25 36.22; 1.25 13.08 34.65; 1.25 11.43 34.66; 2.59 10.90 33.89; 2.59 9.25 33.89; 2.59 13.08 32.33; 2.59 11.43 32.33; 1.25 10.90 31.56; 1.25 9.25 31.56; 1.25 13.08 30.00; 1.25 11.43 30.01; 2.59 10.90 29.23; 2.59 9.25 29.23; 2.59 13.08 27.68; 2.59 11.43 27.68; 1.25 10.90 26.91; 1.25 9.25 26.91; 1.25 13.08 25.35; 1.25 11.43 25.35; 2.59 10.90 24.58; 2.59 9.25 24.58; 2.59 13.08 23.02; 2.59 11.43 23.03; 1.25 10.90 22.26; 1.25 9.25 22.26; 1.24 -0.01 20.68; 1.24 11.44 20.70; -0.10 10.89 19.94; -0.10 9.25 19.95; -0.10 13.06 18.32; -0.10 11.42 18.36; 1.24 10.81 17.67; 1.24 9.22 17.65; 2.58 4.38 6.00; 1.23 5.69 7.84; 2.57 4.38 9.75; 1.23 5.71 11.70; 2.58 4.39 13.56; 1.23 5.65 15.51; 2.58 1.76 6.00; 1.23 3.07 7.84; 2.57 1.76 9.74; 1.23 3.07 11.66; 2.58 1.75 13.57; 1.23 3.04 15.36; 2.58 12.24 6.00; 1.23 0.45 7.84; 2.57 12.23 9.74; 1.23 0.45 11.66; 2.58 12.26 13.56; 1.23 0.44 15.48; 2.58 9.62 6.00; 1.23 10.93 7.84; 2.57 9.61 9.75; 1.23 10.92 11.67; 2.58 9.59 13.58; 1.23 10.95 15.32; 2.58 7.00 6.00; 1.23 8.31 7.84; 2.57 7.00 9.75; 1.23 8.29 11.69; 2.58 7.00 13.68; 1.23 8.32 15.57"}, "run_times": ["structure search with the learned potential PET-MAD and D3 (150 atoms): 384 s on 16 vCPUs (AMD EPYC).", "r²SCAN+rVV10 relaxation of the stack in our DFT code (150 atoms): 208 s on 32 vCPUs (AMD EPYC).", "r²SCAN+rVV10 gating of the stack with frozen ions in our DFT code (150 atoms): 543 s on 16 vCPUs (AMD EPYC).", "r²SCAN+rVV10 gating of the stack with relaxed ions in our DFT code (150 atoms): 904 s on 32 vCPUs (AMD EPYC).", "r²SCAN+rVV10 dielectric response of the bulk crystal in our DFT code (4 atoms): 13 s on 16 vCPUs (AMD EPYC)."]}